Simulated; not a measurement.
{"formula": "FeAlBr6", "space_group": "Cm", "property": "effective masses", "method": {"name": "r²SCAN+U+rVV10 without spin–orbit coupling or phonons, as the bare bands' conductivity masses, averaged over each edge's carriers at 300 K", "program": "The DFT code and BoltzTraP2 26.3.1"}, "notes": ["A carrier's mass is the harmonic mean over directions.", "The distance to the next band is the least at one k-point, among the states within 0.1 eV of the edge.", "The moments are held in their order, which a real crystal may have lost at 300 K. Another order, even of nearly the same energy, can halve or double a heavy mass.", "Values are capped at 50 mₑ. A heavier mass is only rough, and the interpolation's noise can make it far too light.", "These masses can depend strongly on the U, and with the same U two codes differed by a quarter in one of our tests. Real carriers in such a crystal may hop as small polarons, which are left out.", "The remaining notes are on the crystal's structure and ground state.", "In our tests on five chlorides and bromides, the gap in r²SCAN with a U was up to 1.5 eV too narrow.", "r²SCAN+U+rVV10 can choose the wrong magnetic order, or give one to a crystal that really has none."], "caution": "Some of these results are doubtful; see the notes after them.", "structure": {"cell": {"a": 12.579, "b": 7.284, "c": 7.21, "beta": 125.06}, "sites": [["Fe", "2a", 0, 0, 0], ["Al", "2a", 0.3069, 0, 0.1481], ["Br", "2a", 0.3464, 0, 0.8799], ["Br", "2a", 0.4754, 0, 0.5137], ["Br", "2a", 0.8219, 0, 0.6352], ["Br", "2a", 0.9689, 0, 0.2835], ["Br", "4b", 0.1572, 0.2432, 0.0712]], "relaxed_in": "r²SCAN+U+rVV10 (U = 2.5 eV on Fe)", "starting_structure": "a guess, made by putting other elements into another crystal's structure, and relaxing or resizing it with learned potentials"}, "values": {"electron_mass_mₑ": 13, "electron_masses_by_direction_mₑ": {"along b": 4.6, "at 3° from c": "over 50", "at 3° from the normal to the bc plane": "over 50"}, "electron_density_of_states_mass_mₑ": 10, "effective_density_of_conduction_states_at_300_K_per_cm3": 8.2e+20, "distance_to_the_next_conduction_band_of_its_spin_eV": 0.03, "hole_mass_mₑ": 5.0, "hole_masses_by_direction_mₑ": {"at 7° from the normal to the ab plane": 4.4, "along b": 4.4, "at 7° from a": 6.8}, "hole_density_of_states_mass_mₑ": 7.9, "effective_density_of_valence_states_at_300_K_per_cm3": 5.5e+20, "distance_to_the_next_valence_band_of_its_spin_eV": 0.0}, "ground_state": {"method": "r²SCAN+U+rVV10", "program": "dft", "energy_above_hull_meV_per_atom": 61, "magnetic_order": "antiferromagnetic"}, "notes_on_the_results": {"notes": ["Electrons: 4.64 mₑ along b, 110 at 3° from c and 780 at 3° from the normal to the bc plane, with a harmonic mean of 13.3. Their density-of-states mass, with all bands and valleys, is 10.3 mₑ. At the edge's own wavevector, the next band of its spin lies 0.14 eV higher. Among the states within 0.1 eV of the edge, that vertical distance falls to about 0.03 eV.", "The magnetic cell is twice as large as the crystal's primitive cell. That folds the bands, so the next band can be the same one, brought from another wavevector."], "on_the_method": {"known_error": "We have no test on magnets or on crystals of molecules or on bands as narrow as its electrons' and holes', whose masses depend strongly on the functional and the U, and whose real carriers often hop as small polarons."}}, "run_times": {"this_property": ["r²SCAN+U+rVV10 single point with band energies, 6 runs (16 atoms, 72 k-points, spin-polarised): from 15 s (bands at 1 k-point) to 2.2 min (bands at 320 k-points) on 16 vCPUs (Intel Xeon), summing to 8.0 min.", "BoltzTraP2, band interpolation and Boltzmann transport (16 atoms, 26 bands, 481 irreducible k-points): 6 s on 4 vCPUs (AMD EPYC).", "Together these used 2.1 vCPU-hours."]}}